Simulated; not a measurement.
{"subject": "Segregation of Cu to the coincidence interface of Rh(111) with Ta-terminated WC-type TaN(0001)", "series": ["Guests at the coincidence interface of Rh(111) with Ta-terminated WC-type TaN(0001), in which the guest changes", "Cu at the interfaces of Rh (fcc), in which the other material or the faces that meet changes"], "method": "Plane-wave PAW r²SCAN, at a cutoff of 510 eV, with no spin–orbit coupling, zero-point energy or entropy. The periodic cell has 187 sites and one guest for every 1.00 nm² of the interface, 10.7 Å from its images. Its size is fixed, and its second interface, whose atoms are held, is 13.3 Å away across the Rh. The learned potential PET-MAD proposed forms at the interface from 27 starts. r²SCAN relaxed 7 of those forms, mostly the likeliest to be lowest. The perfect crystal, in a cell of 108 sites, was searched likewise. The starts had the guest both on sites and in holes, and an atom that it replaces goes to the perfect crystal. A guest beside a vacancy wasn't tried, and a large one may lie lower there. Nor was it tried on the sites of the TaN or inside that, where it may lie lower. Relaxations ran to 0.015 eV/Å, looser than the program's default, on 4 k-points with a Gaussian smearing of 0.25 eV. Each energy is a single point on 25 k-points, at a smearing of 0.15 eV, with a search for lower electronic states, extrapolated to no smearing. In those the program solves a few k-points and interpolates to the rest, which isn't its default, and the search's trials take a coarser mesh. The other cells' meshes are about as dense. The other methods are such single points on r²SCAN's lowest structures, scaled to their own volume of Rh: PBEsol (480 eV, lengths × 0.9943) and RPBE (480 eV, lengths × 1.0142). Neighbours are an element's atoms up to 1.25 times as far as its nearest. A segregation energy is a form's energy less that of the guest's lowest form in the perfect crystal, so a negative one means that the interface binds it. Whether the guest would dissolve or precipitate isn't tested.", "known_errors": "In our tests on 6 cases at interfaces, twice the area moved the lowest segregation energy by 0.04 eV on average (8% of the mean size, and at most 0.11 eV), and the change in the work of separation by 0.07 eV on average (8% of the mean size, and at most 0.18 eV). Harder searches on other potentials found a form over 0.05 eV lower, in the bulk or at the interface, in none of 20 random cases, and on the faces in 4 of 20. None of those tests had a compound wire or SiO2. ", "lab_check": "Too few measurements could be compared to pass or fail our segregation energies at interfaces. Against the only one, a loosely measured enthalpy at Al's interface with Al₂O₃, r²SCAN bound the guest too weakly, by 57% of the measured size.", "clean_interface": {"method": "r²SCAN", "surface_cells_of_wire_and_partner": [16, 13], "angle_between_their_shortest_lattice_vectors_deg": 13.9, "wire_strain_percent": 0, "partner_principal_strains_percent": [1.5, 1.5], "wire_thickness_A": 13.3, "partner_thickness_A": 10.9, "wire_atoms_in_a_full_layer": 16, "wire_atoms_added_at_the_interface": 0, "wires_outer_layers": [{"atoms": 16, "spacing_from_the_partners_first_layer_A": 2.23}], "pairs_across_the_interface": {"Rh-N": {"shortest_A": 3.6}, "Rh-Ta": {"shortest_A": 2.46, "within_3.74_A": {"pairs_per_nm2": 54.0, "mean_A": 2.97}}}, "work_of_separation_J_m2": 5.8, "work_of_parting_one_layer_within_the_wire_J_m2": 3.48, "found_by": "learned potentials' searches over translations and the number of the wire's atoms, with the lowest forms relaxed in r²SCAN. The orientation and termination were chosen, and the interface was kept sharp."}, "in_the_perfect_crystal": [{"form": "in place of Rh", "r²SCAN": {"site_without_the_guest": {"neighbours": "12 Rh at a mean 2.69 Å", "Voronoi_volume_A3": 13.7}, "guest_to_neighbours_A": {"Rh": [2.68, 2.68, 2.68, 2.68, 2.68, 2.68, 2.68, 2.68, 2.68, 2.68, 2.68, 2.68]}, "guest_Voronoi_volume_A3": 13.6, "largest_move_of_the_host_A": 0.01, "guest_Bader_charge_e": 0.24, "guest_Hirshfeld_moment_muB": 0.0}, "PBEsol": {"guest_Hirshfeld_moment_muB": 0.0}, "RPBE": {"guest_Hirshfeld_moment_muB": 0.0}}], "at_the_interface": [{"form": "in place of Rh, 3.4 Å from the plane (the tightest site)", "such_places_per_nm2": 3.0, "r²SCAN": {"site_without_the_guest": {"neighbours": "12 Rh at a mean 2.69 Å", "Voronoi_volume_A3": 13.7}, "guest_to_neighbours_A": {"Rh": [2.59, 2.6, 2.65, 2.66, 2.66, 2.68, 2.69, 2.7, 2.72, 2.73, 2.75, 2.75]}, "guest_Voronoi_volume_A3": 13.6, "largest_move_of_the_host_A": 0.06, "guest_Bader_charge_e": 0.22, "guest_Hirshfeld_moment_muB": 0.0, "segregation_energy_eV": -0.2}, "PBEsol": {"guest_Hirshfeld_moment_muB": 0.0}, "RPBE": {"guest_Hirshfeld_moment_muB": 0.0}}, {"form": "in place of Rh, 3.4 Å from the plane", "such_places_per_nm2": 3.0, "r²SCAN": {"site_without_the_guest": {"neighbours": "12 Rh at a mean 2.71 Å", "Voronoi_volume_A3": 14.0}, "guest_to_neighbours_A": {"Rh": [2.63, 2.64, 2.66, 2.68, 2.68, 2.69, 2.7, 2.7, 2.72, 2.72, 2.77, 2.84]}, "guest_Voronoi_volume_A3": 14.0, "largest_move_of_the_host_A": 0.06, "guest_Bader_charge_e": 0.22, "guest_Hirshfeld_moment_muB": 0.0, "segregation_energy_eV": -0.19}}, {"form": "in place of Rh, 3.4 Å from the plane", "such_places_per_nm2": 1.0, "r²SCAN": {"site_without_the_guest": {"neighbours": "12 Rh at a mean 2.70 Å", "Voronoi_volume_A3": 13.9}, "guest_to_neighbours_A": {"Rh": [2.67, 2.67, 2.67, 2.68, 2.68, 2.68, 2.68, 2.69, 2.69, 2.73, 2.73, 2.74]}, "guest_Voronoi_volume_A3": 13.8, "largest_move_of_the_host_A": 0.02, "guest_Bader_charge_e": 0.22, "guest_Hirshfeld_moment_muB": 0.0, "segregation_energy_eV": -0.17}}, {"form": "in place of Rh, 3.4 Å from the plane", "such_places_per_nm2": 3.0, "r²SCAN": {"site_without_the_guest": {"neighbours": "12 Rh at a mean 2.71 Å", "Voronoi_volume_A3": 14.0}, "guest_to_neighbours_A": {"Rh": [2.66, 2.67, 2.67, 2.67, 2.68, 2.68, 2.71, 2.71, 2.71, 2.74, 2.74, 2.78]}, "guest_Voronoi_volume_A3": 13.9, "largest_move_of_the_host_A": 0.05, "guest_Bader_charge_e": 0.22, "guest_Hirshfeld_moment_muB": 0.0, "segregation_energy_eV": -0.14}}, {"form": "in place of Rh, 3.4 Å from the plane", "such_places_per_nm2": 3.0, "r²SCAN": {"site_without_the_guest": {"neighbours": "12 Rh at a mean 2.70 Å", "Voronoi_volume_A3": 13.9}, "guest_to_neighbours_A": {"Rh": [2.59, 2.62, 2.65, 2.66, 2.67, 2.68, 2.69, 2.7, 2.71, 2.73, 2.77, 2.86]}, "guest_Voronoi_volume_A3": 13.8, "largest_move_of_the_host_A": 0.09, "guest_Bader_charge_e": 0.22, "guest_Hirshfeld_moment_muB": 0.0, "segregation_energy_eV": -0.13}}, {"form": "in place of Rh, 3.3 Å from the plane", "such_places_per_nm2": 3.0, "r²SCAN": {"site_without_the_guest": {"neighbours": "12 Rh at a mean 2.71 Å", "Voronoi_volume_A3": 14.1}, "guest_to_neighbours_A": {"Rh": [2.65, 2.67, 2.69, 2.69, 2.7, 2.71, 2.71, 2.72, 2.73, 2.76, 2.76, 2.79]}, "guest_Voronoi_volume_A3": 14.1, "largest_move_of_the_host_A": 0.04, "guest_Bader_charge_e": 0.21, "guest_Hirshfeld_moment_muB": 0.0, "segregation_energy_eV": -0.13}}, {"form": "in place of Rh, 1.1 Å from the plane (the roomiest site)", "such_places_per_nm2": 3.0, "r²SCAN": {"site_without_the_guest": {"neighbours": "2 Ta at a mean 2.77 Å and 9 Rh at a mean 2.71 Å", "Voronoi_volume_A3": 14.5}, "guest_to_neighbours_A": {"Rh": [2.55, 2.58, 2.6, 2.63, 2.68, 2.69, 2.73, 2.75, 2.84], "Ta": [2.58, 3.18, 3.2]}, "guest_Voronoi_volume_A3": 14.2, "largest_move_of_the_host_A": 0.15, "guest_Bader_charge_e": 0.02, "guest_Hirshfeld_moment_muB": 0.0, "segregation_energy_eV": 0.08}}], "lowest_form": {"segregation_energy_eV": {"r²SCAN": -0.2, "PBEsol": -0.2, "RPBE": -0.17}, "agreement": "The methods agree on the sign. In r²SCAN, PBEsol and RPBE the interface binds the guest. They span 0.03 eV, or 15% of the largest."}, "cohesion": {"method": "The cell is parted between its two materials by 13 Å of vacuum, with a dipole correction, and relaxed. The change in the work of separation is the guest's energy on the faces less that in its lowest form at the interface (Rice and Wang's measure), so a positive one strengthens it and a negative one embrittles it. This is ideal brittle parting, with no plasticity, and it matters only as far as the guest gathers there. r²SCAN relaxed 6 of the potential's forms on the faces. The two materials stay joined at the cell's second interface.", "lab_check": "This sort missed its lab check, of the sign of a guest's effect on adhesion. With the guest in the lowest form that counted on either face, r²SCAN (in some cases r²SCAN+rVV10) had the right sign in 12 of 13 cases where it lowers a measured adhesion, and in 6 of 11 where it raises one (3 of 11 before we found values on oxides' faces unsound, and stopped counting them). With the guest kept on the wire's face those were 9 of 13 and 9 of 11. Most of the measurements are loose, and a bare face can be far more reactive than a real one.", "doubts": ["Some of these results are doubtful; see the notes after them."], "with_the_guest_on_the_face_of_the_wire": {"form": "in place of Rh, in the outermost plane of the face of Rh", "r²SCAN": {"site_without_the_guest": {"neighbours": "9 Rh at a mean 2.68 Å"}, "guest_to_neighbours_A": {"Rh": [2.67, 2.67, 2.68, 2.69, 2.7, 2.7, 2.7, 2.7, 2.7]}, "largest_move_of_the_host_A": 0.02, "guest_Bader_charge_e": 0.17, "guest_Hirshfeld_moment_muB": 0.02, "change_in_work_function_eV": -0.02, "segregation_energy_eV": -0.4}, "PBEsol": {"guest_Hirshfeld_moment_muB": 0.0}, "RPBE": {"guest_Hirshfeld_moment_muB": 0.0}, "change_in_work_of_separation_eV_per_guest": {"r²SCAN": -0.2, "PBEsol": -0.24, "RPBE": -0.23}}, "with_the_guest_on_the_face_of_the_other_material": {"form": "added, 1.9 Å beyond the outermost plane of the face of TaN", "r²SCAN": {"guest_to_neighbours_A": {"Ta": [2.59, 2.59, 2.59], "N": [3.35]}, "largest_move_of_the_host_A": 0.04, "guest_Bader_charge_e": -0.44, "guest_Hirshfeld_moment_muB": 0.08, "change_in_work_function_eV": -0.34}, "PBEsol": {"guest_Hirshfeld_moment_muB": 0.0}, "RPBE": {"guest_Hirshfeld_moment_muB": 0.0}}, "notes_on_the_results": {"doubts": ["In r²SCAN, on the faces, the cell without the guest is magnetic, which may be an artefact.", "The clean Rh parts more easily within itself, so this isn't where the joint would break, and its own atoms may also gain by staying on the other face."]}}, "structure": {"about": "The lowest form at the interface, relaxed in r²SCAN, in Å, from the guest outwards. The interface is normal to z.", "cell": [[10.749, 0.0, 0.0], [-5.375, 9.309, 0.0], [-5.375, 3.103, 24.189]], "atoms": "Cu 0.00 0.00 0.00; Rh -1.31 0.74 -2.11; Rh 1.24 -0.77 2.14; Rh 0.05 -1.59 -2.12; Rh -1.29 2.32 0.08; Rh 1.39 0.73 -2.15; Rh -1.32 -2.33 0.09; Rh 0.11 1.59 2.16; Rh -2.70 -0.04 0.08; Rh 1.44 2.30 0.02; Rh 2.73 -0.10 0.01; Rh -1.33 -0.68 2.31; Rh 1.36 -2.39 0.07; Rh 0.05 3.05 -2.12; Rh -2.64 -1.58 -2.10; Rh 2.76 1.40 2.18; Rh 2.72 -1.62 -2.13; Rh -2.54 1.64 2.39; Rh -0.06 -3.15 2.37; Rh -2.65 3.06 -2.09; Rh -1.28 -0.84 -4.29; Rh 0.03 1.49 -4.31; Rh -4.00 0.74 -2.10; Rh -3.98 2.27 0.13; Rh 0.10 4.60 0.10; Rh 1.40 -0.83 -4.32; Rh -1.27 -3.92 -2.10; Rh 2.76 3.06 -2.13; Rh -3.98 -2.37 0.08; Rh 4.07 0.73 -2.13; Rh 1.39 -3.94 -2.09; Rh 3.97 -0.92 2.32; Rh 2.57 -3.12 2.40; Ta -0.33 1.14 4.55; Rh -2.64 -3.10 2.38; Rh 1.53 3.81 2.33; Rh 4.08 -2.42 0.08; Rh -4.03 -0.84 2.38; Rh -1.27 3.95 2.39; Ta -1.05 -1.70 4.56; Ta 1.88 -0.98 4.53; Rh -2.65 1.50 -4.30; Rh -2.64 4.61 0.13; Rh 2.73 1.52 -4.32; Rh 0.06 -3.16 -4.30; Rh 5.39 -0.09 0.09; Ta -3.20 0.48 4.57; Ta 2.61 2.00 4.55; Rh -3.98 -0.81 -4.26; Rh -1.32 3.82 -4.30; Rh 1.37 3.83 -4.29; Rh -2.63 -3.16 -4.26; Rh -5.26 1.43 2.38; Rh 4.08 -0.81 -4.29; Rh 2.74 -3.16 -4.30; Rh 5.41 -1.61 -2.10; N 0.16 -0.49 6.02; Rh 4.07 -3.95 -2.10; Rh -3.99 3.84 2.48; Ta 1.03 -3.83 4.60; Ta 0.49 4.04 4.56; Ta -2.38 3.30 4.60; Rh -5.32 3.06 -2.09; Rh 0.08 -0.07 -6.50; Ta -3.99 -2.38 4.56; N 0.95 2.39 6.02; Ta 4.70 -0.16 4.56; N -1.93 1.66 6.05; N -2.74 -1.19 6.02; Rh 5.45 -3.17 2.37; N 3.05 0.27 6.02; Ta 3.89 -3.13 4.57; N -0.67 -3.35 6.05; N 2.23 -2.62 6.05; Rh -2.60 -0.09 -6.47; Rh -1.30 2.23 -6.51; Rh -1.25 -2.41 -6.46; Rh -5.32 1.53 -4.30; Rh -3.98 3.83 -4.32; Rh -6.65 2.25 0.07; Rh 1.36 2.26 -6.51; Rh -5.34 4.61 0.12; Rh 2.74 -0.01 -6.51; Rh 1.43 -2.36 -6.51; Ta -5.24 2.69 4.60; Ta -0.27 1.19 7.44; Rh 5.41 -3.15 -4.27; N -1.11 4.54 6.06; Ta -1.09 -1.67 7.45; Ta 1.81 -0.94 7.44; N -4.81 0.98 6.06; Rh -6.61 3.70 2.38; Rh -3.97 2.27 -6.51; Rh 4.04 2.30 -6.50; Rh 4.10 -2.32 -6.47; Rh 0.04 -4.71 -6.51; Rh 6.77 -3.93 -2.10; Ta -3.16 0.48 7.45; N 5.11 -1.89 6.02; Ta 2.62 1.92 7.44; N -3.99 3.83 6.08; Rh 5.43 0.01 -6.46; Rh 2.73 -4.69 -6.52; Ta 0.55 4.06 7.45; Ta -2.34 3.34 7.46; Ta -3.99 -2.38 7.44; Rh -6.67 3.84 -4.30; N 0.15 -0.47 8.89; Rh -1.26 0.55 -8.81; Ta 3.87 -3.09 7.45; Rh 0.13 -1.72 -8.79; Rh 1.39 0.72 -8.86; Rh -2.62 -1.73 -8.59; Rh -7.98 4.63 0.08; N -1.92 1.67 8.89; N 0.97 2.39 8.89; Rh -0.10 3.04 -8.79; N -2.74 -1.19 8.89; Rh 2.87 -1.48 -8.81; N 3.04 0.25 8.89; Ta -5.23 2.64 7.46; N -0.68 -3.33 8.89; N 2.22 -2.61 8.89; Rh -3.85 0.73 -8.74; Ta -6.06 -0.22 7.45; Rh 6.77 -2.38 -6.40; Rh 5.37 -4.73 -6.46; Rh 2.56 3.11 -8.81; N -6.89 3.13 6.05; Rh -2.67 3.09 -8.79; Rh -1.36 -4.05 -8.74; Rh 1.37 -3.98 -8.79; Rh 4.14 0.85 -8.79; Ta -7.29 4.82 4.56; N -1.09 4.54 8.89; N -4.81 0.96 8.89; Ta -4.40 5.50 7.46; Rh 5.52 -1.51 -8.59; Rh 4.00 -3.82 -8.74; Ta -0.27 1.19 10.33; N 5.11 -1.90 8.89; N -3.99 3.83 8.89; Ta -1.09 -1.67 10.33; Ta 1.81 -0.94 10.33; Rh -5.28 3.06 -8.79; Ta -3.16 0.48 10.33; Ta 2.62 1.92 10.33; Ta 0.14 -0.41 -11.00; Ta -2.34 3.34 10.32; Ta 0.55 4.06 10.33; Ta -1.90 1.72 -10.97; Ta 1.03 2.37 -11.00; Ta -3.99 -2.38 10.33; Rh 8.05 -4.71 -6.47; Ta -2.76 -1.10 -10.96; Ta 2.99 0.21 -11.00; Ta 3.87 -3.09 10.33; Ta -0.67 -3.26 -10.97; Ta -7.30 4.78 7.45; Ta 2.17 -2.62 -10.97; Rh 6.63 -3.89 -8.59; N -6.89 3.11 8.89; N 0.17 -0.49 11.76; Ta -5.23 2.64 10.32; Ta -6.05 -0.22 10.33; N -1.94 1.66 11.73; N -8.96 5.26 6.02; N 0.95 2.39 11.76; Ta 3.90 3.07 -10.97; N -2.74 -1.19 11.75; N 3.05 0.27 11.76; Ta 5.04 -1.96 -10.96; N 2.24 -2.63 11.73; Ta 1.39 -5.48 -10.99; Ta 5.86 0.94 -10.97; Ta -4.40 5.50 10.32; N -1.11 4.53 11.73; N -4.81 0.98 11.73; Ta 4.34 -4.81 -10.97; N -3.99 3.83 11.71; N -5.64 -1.89 11.75; Ta -7.30 4.78 10.33; N -8.96 5.26 8.89; Ta 7.26 -4.08 -10.96; N -6.89 3.13 11.73; N -6.04 5.96 11.73; N -8.96 5.26 11.75"}, "run_times": ["relaxations with the learned potential PET-MAD, which propose the guest's sites, 3 runs (108 to 187 atoms): 116 to 228 s each on 16 vCPUs (AMD EPYC, Intel Xeon).", "r²SCAN relaxation, 3 runs (108 to 109 atoms): 135 to 234 s each on 8 vCPUs (AMD EPYC).", "r²SCAN single point, with a search for lower electronic states, in the DFT code, 3 runs (108 to 187 atoms): 35 to 117 s each on one H200.", "r²SCAN single point, with a search for lower electronic states, in the DFT code, 8 runs (108 to 187 atoms): 511 to 6,892 s each on 16 vCPUs (AMD EPYC, Intel Xeon).", "PBEsol stresses of the perfect crystal, for its lattice, in the DFT code (1 atoms): 6 s on 16 vCPUs (AMD EPYC).", "PBEsol single point, with a search for lower electronic states, in the DFT code, 2 runs (108 to 187 atoms): 254 to 930 s each on 16 vCPUs (AMD EPYC, Intel Xeon).", "PBEsol single point, with a search for lower electronic states, in the DFT code, 4 runs (108 to 188 atoms): 25 to 49 s each on one H100.", "RPBE stresses of the perfect crystal, for its lattice, in the DFT code (1 atoms): 5 s on 16 vCPUs (AMD EPYC).", "RPBE single point, with a search for lower electronic states, in the DFT code, 2 runs (108 to 187 atoms): 332 to 1,907 s each on 16 vCPUs (AMD EPYC, Intel Xeon).", "RPBE single point, with a search for lower electronic states, in the DFT code, 3 runs (108 to 187 atoms): 24 to 68 s each on one H200.", "r²SCAN relaxation, 2 runs (187 atoms): 17 to 68 s each on one H200.", "r²SCAN relaxation, 8 runs (187 atoms): 386 to 1,058 s each on 16 vCPUs (AMD EPYC, AMD EPYC 9755, Intel Xeon).", "PBEsol single point, with a search for lower electronic states, in the DFT code, 2 runs (187 atoms): 43 to 46 s each on one H200.", "r²SCAN relaxation, 4 runs (187 to 188 atoms): 1,705 to 3,718 s each on 32 vCPUs (AMD EPYC 9755, Intel Xeon).", "r²SCAN relaxation, in which at least one calculation stopped for want of memory: 7,210 s on 32 vCPUs (AMD EPYC 9755).", "r²SCAN relaxation (187 atoms): 4,623 s on 60 vCPUs (Intel Xeon).", "r²SCAN relaxation, 2 runs (187 to 188 atoms): 72 to 81 s each on one H100.", "r²SCAN single point, with a search for lower electronic states, in the DFT code, 4 runs (187 to 188 atoms): 126 to 167 s each on one H100.", "RPBE single point, with a search for lower electronic states, in the DFT code, 3 runs (187 to 188 atoms): 63 to 71 s each on one H100."]}